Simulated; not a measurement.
{"formula": "CaSnVF6", "space_group": "P-31c", "property": "phonon spectrum", "method": {"name": "harmonic phonons by finite displacements in r²SCAN+U", "program": "Our DFT code for the forces and phonopy 4.13 for the interpolation, with our own scripts for the force constants and sums", "known_error": "In our tests of r²SCAN, 11 of 136 crystals with a measured structure had an imaginary mode, and in 7 crystals whose lowest mode was at 20i to 73i cm⁻¹, VASP's lay within 9 cm⁻¹ of it."}, "notes": ["The force constants are from frozen waves at 4 distinct wavevectors, on a superlattice that is at least 11 Å across.", "The LO–TO splitting is from Born charges and ε∞ found by perturbation theory in our DFT code with PBEsol+U, on the crystal as relaxed in PBEsol+U, with a U of 2.4 eV on V, so the longitudinal modes and the highest frequency are less sure than the rest.", "The optical frequencies at Γ are without the shift of the longitudinal modes.", "The zone's boundary is listed only where a wave doubles the cell.", "The dispersion's lines are in the reciprocal axes of the conventional cell, and run from Γ up to the wave that doubles the primitive cell. A point with * is interpolated, which is least sure for the lowest branches, and can make a real mode imaginary. At ζ = 0 the longitudinal modes have their shift for that direction.", "A negative frequency is an imaginary one.", "The values leave out spin–orbit coupling.", "The remaining notes are on the crystal's structure and ground state.", "In our tests on five chlorides and bromides, the gap in r²SCAN with a U was up to 1.5 eV too narrow. We have tested no fluoride, whose gap may be several eV too narrow.", "r²SCAN+U can choose the wrong magnetic order, or give one to a crystal that really has none."], "caution": "Some of these results are doubtful; see the notes after them.", "structure": {"cell": {"a": 5.732, "c": 9.823}, "sites": [["Ca", "2c", "1/3", "2/3", 0.25], ["Sn", "2b", 0, 0, 0], ["V", "2d", "2/3", "1/3", 0.25], ["F", "12i", 0.0217, 0.3615, 0.6361]], "relaxed_in": "r²SCAN+U (U = 1 eV on V)", "starting_structure": "a calculated one from the Alexandria database"}, "values": {"has_imaginary_modes": true, "most_imaginary_frequency_cm-1": -63, "most_imaginary_at": "Γ", "highest_frequency_cm-1": 474, "optical_frequencies_at_gamma_cm-1": [-63, 78, 78, 87, 89, 89, 101, 101, 104, 104, 110, 114, 120, 129, 131, 131, 139, 162, 162, 187, 187, 196, 196, 203, 217, 217, 217, 237, 237, 274, 274, 291, 291, 299, 318, 318, 318, 328, 328, 343, 343, 346, 350, 351, 365, 365, 381, 381, 406, 417, 466], "highest_longitudinal_frequency_at_gamma_cm-1": 474, "frequencies_at_zone_boundary_cm-1": {"M": [-43, -33, 50, 52, 59, 60, 75, 76, 76, 81, 87, 98, 99, 100, 120, 120, 129, 139, 146, 149, 153, 172, 178, 188, 188, 192, 207, 215, 218, 239, 242, 255, 278, 282, 283, 285, 309, 309, 313, 324, 324, 334, 335, 345, 352, 357, 368, 368, 377, 392, 412, 414, 424, 464], "L": [19, 19, 47, 47, 57, 57, 77, 77, 82, 82, 92, 92, 108, 108, 119, 119, 144, 144, 147, 147, 154, 154, 169, 169, 189, 189, 214, 214, 226, 226, 264, 264, 272, 272, 292, 292, 304, 304, 312, 312, 331, 331, 338, 338, 356, 356, 370, 370, 381, 381, 419, 419, 441, 441], "A": [43, 43, 45, 45, 45, 45, 71, 71, 104, 104, 104, 104, 115, 115, 115, 115, 127, 127, 159, 159, 174, 174, 174, 174, 205, 205, 205, 205, 215, 215, 256, 256, 256, 256, 305, 305, 305, 305, 319, 319, 336, 336, 336, 336, 348, 348, 374, 374, 374, 374, 411, 411, 465, 465]}, "dispersion_cm-1": {"(ζ, 0, 0)": {"ζ = 0": [-63, 0, 0, 0, 78, 78, 87, 89, 89, 101, 101, 104, 110, 114, 120, 129, 131, 131, 139, 151, 162, 168, 187, 187, 196, 199, 203, 217, 217, 237, 237, 240, 274, 274, 291, 293, 299, 318, 318, 318, 328, 337, 343, 343, 346, 350, 351, 365, 381, 381, 406, 417, 466, 474], "ζ = 1/4*": [-42, 34, 42, 55, 65, 67, 77, 78, 81, 97, 99, 102, 105, 113, 116, 125, 126, 133, 141, 151, 159, 170, 171, 181, 193, 198, 211, 214, 218, 234, 248, 258, 261, 268, 288, 289, 307, 312, 315, 320, 324, 337, 338, 338, 345, 358, 364, 373, 377, 387, 417, 420, 439, 470], "ζ = 1/2": [-43, -33, 50, 52, 59, 60, 75, 76, 76, 81, 87, 98, 99, 100, 120, 120, 129, 139, 146, 149, 153, 172, 178, 188, 188, 192, 207, 215, 218, 239, 242, 255, 278, 282, 283, 285, 309, 309, 313, 324, 324, 334, 335, 345, 352, 357, 368, 368, 377, 392, 412, 414, 424, 464]}, "(ζ, ζ, 0)": {"ζ = 0": [-63, 0, 0, 0, 78, 78, 87, 89, 89, 101, 101, 104, 110, 114, 120, 129, 131, 131, 139, 151, 162, 168, 187, 187, 196, 199, 203, 217, 217, 237, 237, 240, 274, 274, 291, 293, 299, 318, 318, 318, 328, 337, 343, 343, 346, 350, 351, 365, 381, 381, 406, 417, 466, 474], "ζ = 1/3*": [47, 53, 53, 64, 64, 64, 76, 76, 82, 82, 84, 89, 94, 96, 123, 123, 126, 134, 134, 143, 143, 170, 170, 188, 193, 193, 206, 206, 231, 232, 254, 267, 267, 288, 290, 290, 299, 304, 304, 326, 326, 326, 344, 344, 350, 358, 362, 362, 392, 392, 409, 426, 426, 448], "ζ = 1/2": [-43, -33, 50, 52, 59, 60, 75, 76, 76, 81, 87, 98, 99, 100, 120, 120, 129, 139, 146, 149, 153, 172, 178, 188, 188, 192, 207, 215, 218, 239, 242, 255, 278, 282, 283, 285, 309, 309, 313, 324, 324, 334, 335, 345, 352, 357, 368, 368, 377, 392, 412, 414, 424, 464]}, "(0, 0, ζ)": {"ζ = 0": [-59, 0, 0, 0, 78, 78, 87, 89, 89, 101, 101, 104, 104, 110, 120, 129, 131, 131, 139, 162, 162, 185, 187, 187, 196, 196, 203, 217, 217, 217, 237, 237, 274, 274, 291, 291, 318, 318, 318, 321, 328, 328, 343, 343, 346, 350, 365, 365, 381, 381, 406, 417, 459, 466], "ζ = 1/4*": [-41, 23, 23, 33, 65, 65, 73, 100, 100, 102, 103, 103, 104, 104, 120, 126, 126, 135, 140, 166, 166, 176, 183, 183, 199, 199, 209, 212, 212, 217, 244, 244, 267, 267, 296, 296, 313, 313, 319, 320, 331, 331, 341, 341, 347, 349, 368, 368, 379, 379, 407, 415, 461, 466], "ζ = 1/2": [43, 43, 45, 45, 45, 45, 71, 71, 104, 104, 104, 104, 115, 115, 115, 115, 127, 127, 159, 159, 174, 174, 174, 174, 205, 205, 205, 205, 215, 215, 256, 256, 256, 256, 305, 305, 305, 305, 319, 319, 336, 336, 336, 336, 348, 348, 374, 374, 374, 374, 411, 411, 465, 465]}}, "density_of_states": {"bin_width_cm-1": 25, "percent_of_modes": [1, 3, 7, 9, 8, 7, 6, 6, 5, 3, 5, 5, 7, 8, 6, 4, 4, 2, 2], "percent_imaginary": 1.3}, "mean_frequency_cm-1": null, "zero_point_energy_meV_per_atom": null, "vibrational_entropy_J_per_K_mol_atoms": null, "isochoric_heat_capacity_J_per_K_mol_atoms": null}, "ground_state": {"method": "r²SCAN+U", "program": "our DFT code", "energy_above_hull_meV_per_atom": 126, "magnetic_order": "ferromagnetic", "kind_of_order_is_decided_in_this_method": false}, "notes_on_the_results": {"notes": ["There are imaginary modes at 2 of the 4 wavevectors that were calculated. The lowest calculated mode is 63i cm⁻¹ at Γ. It has 93% of its kinetic energy on F, and moves the atoms mostly perpendicular to c. F moves furthest. So the crystal would distort at 0 K, unless zero-point motion prevents it. Heat can make such a structure stable, which harmonic phonons can't show.", "The sums over the modes don't count as values, since they need every mode to be real. With every imaginary mode, which is 1.3% of all, taken as a real one of the same size, the sums over the zone give a mean frequency of 220 cm⁻¹, a zero-point energy of 41.0 meV per atom, and at 298 K an entropy of 30.1 and a heat capacity of 22.2 J/(K·mol of atoms).", "The forces are those of its calculated ferromagnetic order at 0 K.", "The remaining notes are on the crystal's structure and ground state.", "The magnetic order is undecided, since the lowest states are too close to rank with confidence.", "The gap depends on the order: in r²SCAN+U and on the same k-points, another state, with opposed spins and no net moment, has a gap that is 0.08 eV wider."]}, "run_times": {"this_property": ["Our DFT code, r²SCAN+U single point (18 atoms, 96 k-points, spin-polarised): 29 s on 4 vCPUs (AMD EPYC).", "Our DFT code, r²SCAN+U single point, 47 runs (spin-polarised): from 21 s (18 atoms, 96 k-points) to 70 s (36 atoms, 48 k-points) on 16 vCPUs (AMD EPYC), summing to 37 min.", "Our DFT code, PBEsol+U single point, 2 runs (18 atoms, spin-polarised): 12 s (48 k-points) and 20 s (196 k-points) on 4 vCPUs (AMD EPYC).", "Our DFT code, PBEsol+U relaxation (18 atoms, 48 k-points, spin-polarised, 7 steps): 11 s on 16 vCPUs (AMD EPYC).", "Our DFT code, PBEsol+U single point with band energies, 3 runs (18 atoms, 196 k-points, spin-polarised): from 10 s (bands at 15 k-points) to 18 s (bands at 52 k-points) on 16 vCPUs (AMD EPYC), summing to 42 s.", "Our DFT code, PBEsol+U DFPT permittivity and Born charges with their ground state (18 atoms, 75 k-points, further k-points of its own for the field's response, spin-polarised): 37 s on 16 vCPUs (AMD EPYC).", "phonopy, phonon spectrum and thermal properties from given force constants (18 atoms): 5 s on 4 vCPUs (AMD EPYC).", "phonopy, phonon density of states from given force constants (18 atoms): 3 s on 4 vCPUs (AMD EPYC).", "phonopy, phonon dispersion from given force constants (18 atoms): 2 s on 4 vCPUs (AMD EPYC).", "Together these used 10 vCPU-hours."]}}